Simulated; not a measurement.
{"subject": "Segregation of C to the coincidence interface of Ir(111) with N-terminated WC-type TaN(0001)", "series": ["Guests at the coincidence interface of Ir(111) with N-terminated WC-type TaN(0001), in which the guest changes", "C at the interfaces of Ir (fcc), in which the other material or the faces that meet changes"], "method": "Plane-wave PAW r²SCAN, at a cutoff of 570 eV, with no spin–orbit coupling, zero-point energy or entropy. The periodic cell has 184 sites and one guest for every 1.02 nm² of the interface, 10.9 Å from its images. Its size is fixed, and its second interface, whose atoms are held, is 12.8 Å away across the Ir. The learned potential PET-MAD proposed forms at the interface from 260 starts, and from more in a second search. r²SCAN relaxed 26 of those forms, mostly the likeliest to be lowest. The perfect crystal, in a cell of 108 sites, was searched likewise. The starts had the guest both on sites and in holes, and an atom that it replaces goes to the perfect crystal. A guest beside a vacancy wasn't tried, and a large one may lie lower there. Nor was it tried on the sites of the TaN or inside that, where it may lie lower. Relaxations ran to 0.015 eV/Å, looser than the program's default, on 4 k-points with a Gaussian smearing of 0.25 eV. Each energy is a single point on 25 k-points, at a smearing of 0.15 eV, with a search for lower electronic states, extrapolated to no smearing. In those the program solves a few k-points and interpolates to the rest, which isn't its default, and the search's trials take a coarser mesh. The other cells' meshes are about as dense. The other methods are such single points on r²SCAN's lowest structures, scaled to their own volume of Ir: PBEsol (480 eV, lengths × 0.9959) and RPBE (480 eV, lengths × 1.011). Neighbours are an element's atoms up to 1.25 times as far as its nearest. A segregation energy is a form's energy less that of the guest's lowest form in the perfect crystal, so a negative one means that the interface binds it. Whether the guest would dissolve or precipitate isn't tested.", "known_errors": "In our tests on 6 cases at interfaces, twice the area moved the lowest segregation energy by 0.04 eV on average (8% of the mean size, and at most 0.11 eV), and the change in the work of separation by 0.07 eV on average (8% of the mean size, and at most 0.18 eV). Harder searches on other potentials found a form over 0.05 eV lower, in the bulk or at the interface, in none of 20 random cases, and on the faces in 4 of 20. None of those tests had a compound wire or SiO2. ", "lab_check": "Too few measurements could be compared to pass or fail our segregation energies at interfaces. Against the only one, a loosely measured enthalpy at Al's interface with Al₂O₃, r²SCAN bound the guest too weakly, by 57% of the measured size.", "clean_interface": {"method": "r²SCAN", "surface_cells_of_wire_and_partner": [16, 13], "angle_between_their_shortest_lattice_vectors_deg": 13.9, "wire_strain_percent": 0, "partner_principal_strains_percent": [2.7, 2.7], "wire_thickness_A": 12.8, "partner_thickness_A": 10.0, "wire_atoms_in_a_full_layer": 16, "wire_atoms_added_at_the_interface": -3, "wires_outer_layers": [{"atoms": 13, "spacing_from_the_partners_first_layer_A": 1.84}], "pairs_across_the_interface": {"Ir-N": {"shortest_A": 1.97, "within_2.54_A": {"pairs_per_nm2": 12.7, "mean_A": 1.99}}, "Ir-Ta": {"shortest_A": 3.02, "within_3.73_A": {"pairs_per_nm2": 28.3, "mean_A": 3.42}}}, "work_of_separation_J_m2": 2.95, "parted_face": "The faces keep the interface's own arrangement or number of atoms, so they aren't both perfect.", "work_of_adhesion_against_a_perfect_face_J_m2": 2.29, "work_of_parting_one_layer_within_the_wire_J_m2": 4.73, "found_by": "learned potentials' searches over translations and the number of the wire's atoms, with the lowest forms relaxed in r²SCAN. The orientation and termination were chosen, and the interface was kept sharp."}, "in_the_perfect_crystal": [{"form": "interstitial", "r²SCAN": {"nearest_site_of_the_clean_cell_A": 1.92, "guest_to_neighbours_A": {"Ir": [2.03, 2.03, 2.03, 2.03, 2.03, 2.03]}, "guest_Voronoi_volume_A3": 8.4, "largest_move_of_the_host_A": 0.11, "guest_Bader_charge_e": -0.67}}, {"form": "off its site, with one Ir site left empty 1.9 Å away", "r²SCAN": {"site_without_the_guest": {"neighbours": "12 Ir at a mean 2.72 Å", "Voronoi_volume_A3": 14.2}, "guest_off_that_site_A": 1.86, "guest_to_neighbours_A": {"Ir": [1.99, 1.99, 1.99, 1.99, 2.05]}, "guest_Voronoi_volume_A3": 11.3, "largest_move_of_the_host_A": 0.08, "guest_Bader_charge_e": -0.59, "above_the_lowest_eV": 0.56}}], "at_the_interface": [{"form": "in place of Ir, 0.6 Å from the plane (the roomiest site)", "such_places_per_nm2": 0.98, "r²SCAN": {"site_without_the_guest": {"neighbours": "1 N at a mean 2.02 Å and 6 Ir at a mean 2.71 Å", "Voronoi_volume_A3": 15.9}, "guest_off_that_site_A": 1.19, "guest_to_neighbours_A": {"N": [1.26]}, "guest_Voronoi_volume_A3": 15.5, "largest_move_of_the_host_A": 0.66, "guest_Bader_charge_e": 0.64, "segregation_energy_eV": -2.02}}, {"form": "off its site, 0.3 Å from the plane, with one Ir site left empty 1.5 Å away", "such_places_per_nm2": 0.98, "r²SCAN": {"site_without_the_guest": {"neighbours": "1 N at a mean 1.99 Å and 8 Ir at a mean 2.72 Å", "Voronoi_volume_A3": 14.0}, "guest_off_that_site_A": 1.5, "guest_to_neighbours_A": {"N": [1.32]}, "guest_Voronoi_volume_A3": 11.7, "largest_move_of_the_host_A": 0.13, "guest_Bader_charge_e": 0.37, "segregation_energy_eV": -1.46}}, {"form": "interstitial, 1.4 Å from the plane", "such_places_per_nm2": 0.98, "r²SCAN": {"nearest_site_of_the_clean_cell_A": 1.92, "guest_to_neighbours_A": {"Ir": [1.9, 1.92, 1.96], "N": [2.57, 3.09]}, "guest_Voronoi_volume_A3": 13.6, "largest_move_of_the_host_A": 0.44, "guest_Bader_charge_e": -0.34, "segregation_energy_eV": -1.46}}, {"form": "in place of Ir, 0.5 Å from the plane", "such_places_per_nm2": 0.98, "r²SCAN": {"site_without_the_guest": {"neighbours": "1 N at a mean 1.98 Å and 8 Ir at a mean 2.73 Å", "Voronoi_volume_A3": 14.3}, "guest_off_that_site_A": 1.14, "guest_to_neighbours_A": {"N": [1.38]}, "guest_Voronoi_volume_A3": 10.9, "largest_move_of_the_host_A": 0.71, "guest_Bader_charge_e": 0.19, "segregation_energy_eV": -1.46}}, {"form": "in place of Ir, 0.6 Å from the plane", "such_places_per_nm2": 0.98, "r²SCAN": {"site_without_the_guest": {"neighbours": "1 N at a mean 1.97 Å and 7 Ir at a mean 2.69 Å", "Voronoi_volume_A3": 15.5}, "guest_off_that_site_A": 1.04, "guest_to_neighbours_A": {"N": [1.38]}, "guest_Voronoi_volume_A3": 11.8, "largest_move_of_the_host_A": 0.57, "guest_Bader_charge_e": 0.19, "segregation_energy_eV": -1.43}}, {"form": "interstitial, 1.9 Å from the plane", "such_places_per_nm2": 0.98, "r²SCAN": {"nearest_site_of_the_clean_cell_A": 1.9, "guest_to_neighbours_A": {"Ir": [1.91, 1.93, 2.02, 2.03]}, "guest_Voronoi_volume_A3": 13.6, "largest_move_of_the_host_A": 0.14, "guest_Bader_charge_e": -0.5, "segregation_energy_eV": -1.43}}, {"form": "interstitial, 1.9 Å from the plane", "such_places_per_nm2": 0.98, "r²SCAN": {"nearest_site_of_the_clean_cell_A": 1.79, "guest_to_neighbours_A": {"Ir": [1.96, 1.99, 2.0, 2.02, 2.05]}, "guest_Voronoi_volume_A3": 11.1, "largest_move_of_the_host_A": 0.18, "guest_Bader_charge_e": -0.59, "segregation_energy_eV": -1.42}}, {"form": "interstitial, 1.2 Å from the plane", "such_places_per_nm2": 0.98, "r²SCAN": {"nearest_site_of_the_clean_cell_A": 1.73, "guest_to_neighbours_A": {"Ir": [1.91, 1.94, 1.96, 2.01], "N": [2.6, 2.86]}, "guest_Voronoi_volume_A3": 9.9, "largest_move_of_the_host_A": 0.2, "guest_Bader_charge_e": -0.48, "segregation_energy_eV": -1.42}}, {"form": "interstitial, 1.9 Å from the plane", "such_places_per_nm2": 0.98, "r²SCAN": {"nearest_site_of_the_clean_cell_A": 1.78, "guest_to_neighbours_A": {"Ir": [1.96, 1.98, 1.99, 2.02, 2.07]}, "guest_Voronoi_volume_A3": 10.9, "largest_move_of_the_host_A": 0.18, "guest_Bader_charge_e": -0.59, "segregation_energy_eV": -1.39}}, {"form": "interstitial, 1.9 Å from the plane", "such_places_per_nm2": 0.98, "r²SCAN": {"nearest_site_of_the_clean_cell_A": 1.82, "guest_to_neighbours_A": {"Ir": [1.97, 1.99, 1.99, 2.01, 2.06]}, "guest_Voronoi_volume_A3": 11.1, "largest_move_of_the_host_A": 0.16, "guest_Bader_charge_e": -0.59, "segregation_energy_eV": -1.37}}, {"form": "interstitial, 1.2 Å from the plane", "such_places_per_nm2": 0.98, "r²SCAN": {"nearest_site_of_the_clean_cell_A": 1.97, "guest_to_neighbours_A": {"Ir": [1.92, 1.99, 2.01, 2.02], "N": [2.55, 2.91, 3.04]}, "guest_Voronoi_volume_A3": 11.1, "largest_move_of_the_host_A": 1.08, "guest_Bader_charge_e": -0.41, "segregation_energy_eV": -1.27}}, {"form": "interstitial, 0.3 Å from the plane", "such_places_per_nm2": 0.98, "r²SCAN": {"nearest_site_of_the_clean_cell_A": 1.29, "guest_to_neighbours_A": {"N": [1.32]}, "guest_Voronoi_volume_A3": 11.5, "largest_move_of_the_host_A": 0.58, "guest_Bader_charge_e": 0.36, "segregation_energy_eV": -1.26}}, {"form": "in place of Ir, 0.6 Å from the plane", "such_places_per_nm2": 0.98, "r²SCAN": {"site_without_the_guest": {"neighbours": "1 N at a mean 1.98 Å and 7 Ir at a mean 2.73 Å", "Voronoi_volume_A3": 15.3}, "guest_off_that_site_A": 1.11, "guest_to_neighbours_A": {"N": [1.34]}, "guest_Voronoi_volume_A3": 12.5, "largest_move_of_the_host_A": 0.88, "guest_Bader_charge_e": 0.37, "segregation_energy_eV": -1.24}}, {"form": "interstitial, 2.0 Å from the plane", "such_places_per_nm2": 0.98, "r²SCAN": {"nearest_site_of_the_clean_cell_A": 1.72, "guest_to_neighbours_A": {"Ir": [1.91, 1.99, 1.99, 2.0, 2.06]}, "guest_Voronoi_volume_A3": 11.0, "largest_move_of_the_host_A": 0.2, "guest_Bader_charge_e": -0.56, "segregation_energy_eV": -1.2}}, {"form": "interstitial, 1.4 Å from the plane", "such_places_per_nm2": 0.98, "r²SCAN": {"nearest_site_of_the_clean_cell_A": 1.49, "guest_to_neighbours_A": {"Ir": [1.92, 2.04, 2.06, 2.06, 2.25]}, "guest_Voronoi_volume_A3": 9.7, "largest_move_of_the_host_A": 0.45, "guest_Bader_charge_e": -0.52, "segregation_energy_eV": -1.19}}, {"form": "interstitial, 1.3 Å from the plane", "such_places_per_nm2": 0.98, "r²SCAN": {"nearest_site_of_the_clean_cell_A": 1.08, "guest_to_neighbours_A": {"Ir": [1.89, 1.95, 2.01, 2.03]}, "guest_Voronoi_volume_A3": 10.8, "largest_move_of_the_host_A": 0.86, "guest_Bader_charge_e": -0.41, "segregation_energy_eV": -1.18}}, {"form": "interstitial, 1.6 Å from the plane", "such_places_per_nm2": 0.98, "r²SCAN": {"nearest_site_of_the_clean_cell_A": 1.18, "guest_to_neighbours_A": {"Ir": [1.92, 1.94, 2.03, 2.04]}, "guest_Voronoi_volume_A3": 11.6, "largest_move_of_the_host_A": 0.98, "guest_Bader_charge_e": -0.42, "segregation_energy_eV": -1.15}}, {"form": "in place of Ir, 0.5 Å from the plane", "such_places_per_nm2": 0.98, "r²SCAN": {"site_without_the_guest": {"neighbours": "1 N at a mean 1.99 Å and 7 Ir at a mean 2.71 Å", "Voronoi_volume_A3": 14.8}, "guest_off_that_site_A": 1.28, "guest_to_neighbours_A": {"N": [1.32]}, "guest_Voronoi_volume_A3": 12.6, "largest_move_of_the_host_A": 0.7, "guest_Bader_charge_e": 0.39, "segregation_energy_eV": -1.1}}], "lowest_form": {"segregation_energy_eV": {"r²SCAN": -2.02, "PBEsol": -1.65, "RPBE": -1.77}, "agreement": "The methods agree on the sign. In r²SCAN, PBEsol and RPBE the interface binds the guest. They span 0.37 eV, or 18% of the largest."}, "cohesion": {"method": "The cell is parted between its two materials by 13 Å of vacuum, with a dipole correction, and relaxed. The change in the work of separation is the guest's energy on the faces less that in its lowest form at the interface (Rice and Wang's measure), so a positive one strengthens it and a negative one embrittles it. This is ideal brittle parting, with no plasticity, and it matters only as far as the guest gathers there. r²SCAN relaxed 13 of the potential's forms on the faces. Some places that would also draw an added Ir atom out of the perfect crystal aren't counted for an added guest. The two materials stay joined at the cell's second interface.", "lab_check": "This sort missed its lab check, of the sign of a guest's effect on adhesion. With the guest in the lowest form that counted on either face, r²SCAN (in some cases r²SCAN+rVV10) had the right sign in 12 of 13 cases where it lowers a measured adhesion, and in 6 of 11 where it raises one (3 of 11 before we found values on oxides' faces unsound, and stopped counting them). With the guest kept on the wire's face those were 9 of 13 and 9 of 11. Most of the measurements are loose, and a bare face can be far more reactive than a real one.", "doubts": ["Some of these results are doubtful; see the notes after them."], "with_the_guest_on_the_face_of_the_wire": {"form": "added, 0.6 Å beyond the outermost plane of the face of Ir", "r²SCAN": {"guest_to_neighbours_A": {"Ir": [1.88, 1.88, 2.0]}, "largest_move_of_the_host_A": 0.4, "guest_Bader_charge_e": -0.48, "change_in_work_function_eV": 0.11, "segregation_energy_eV": -3.06}, "change_in_work_of_separation_eV_per_guest": {"r²SCAN": -1.04, "PBEsol": -1.16, "RPBE": -0.97}, "at_this_coverage": {"r²SCAN": {"J_m2": -0.16, "percent_of_the_clean_work": -5.5}}, "agreement": "The methods agree on the sign. In r²SCAN, PBEsol and RPBE it lowers the work of separation of the interface. They span 0.19 eV, or 16% of the largest."}, "with_the_guest_on_the_face_of_the_other_material": {"form": "added, 0.4 Å beyond the outermost plane of the face of TaN", "r²SCAN": {"guest_to_neighbours_A": {"N": [1.39, 1.39, 1.39]}, "largest_move_of_the_host_A": 0.44, "guest_Bader_charge_e": 1.21, "change_in_work_function_eV": -0.1, "segregation_energy_eV": -1.29}, "change_in_work_of_separation_eV_per_guest": {"r²SCAN": 0.73, "PBEsol": 0.37, "RPBE": 0.83}, "at_this_coverage": {"r²SCAN": {"J_m2": 0.11, "percent_of_the_clean_work": 3.9}}, "agreement": "The methods agree on the sign. In r²SCAN, PBEsol and RPBE it raises the work of this parting, which isn't the easiest. They span 0.46 eV, or 55% of the largest."}, "notes_on_the_results": {"doubts": ["So its faces are metastable, and the value of a guest that disturbs them is unsure by up to about 0.5 eV."]}}, "structure": {"about": "The lowest form at the interface, relaxed in r²SCAN, in Å, from the guest outwards. The interface is normal to z.", "cell": [[10.875, 0.0, 0.0], [-5.437, 9.418, 0.0], [-0.442, 0.39, 22.833]], "atoms": "C 0.00 0.00 0.00; N -0.01 -0.02 1.26; Ir 0.02 0.03 -1.80; Ta 1.22 1.22 2.70; Ir -0.20 -3.19 -0.32; Ta -1.71 0.43 2.69; Ta 0.43 -1.72 2.69; Ir -2.66 1.80 -0.33; Ir 2.91 1.44 -0.32; N 2.86 0.77 1.54; N -2.15 2.08 1.55; N 0.84 2.90 1.51; N 2.08 -2.22 1.51; N -0.77 -2.93 1.55; N -2.97 -0.74 1.50; Ir -2.64 0.09 -2.41; Ir 1.31 -2.30 -2.41; Ir -1.37 -2.29 -2.43; Ir 1.41 2.31 -2.39; Ir -1.28 2.41 -2.42; Ir 2.74 -0.02 -2.43; Ir -3.89 -0.69 -0.26; Ir 2.58 -3.01 -0.25; Ir 1.36 3.75 -0.23; N -0.02 -0.03 4.13; Ta -0.86 3.33 2.66; Ta 3.31 -0.97 2.65; Ir -2.95 -3.21 -0.27; Ta -2.51 -2.44 2.65; Ir -1.30 4.19 -0.28; Ir 4.30 -0.93 -0.28; Ir 0.03 -1.50 -4.64; Ir -1.31 0.83 -4.65; Ir 1.38 0.81 -4.64; N 0.80 2.87 4.17; N 2.89 0.71 4.18; N 2.07 -2.20 4.16; N -2.12 2.13 4.18; N -2.95 -0.77 4.15; N -0.85 -2.93 4.18; Ir -4.06 -2.31 -2.44; Ta 4.12 1.92 2.74; Ir -0.02 -4.69 -2.50; Ir 4.10 -2.34 -2.44; Ta 2.06 4.09 2.69; Ir -4.03 2.42 -2.51; Ta -3.78 2.59 2.74; Ta 2.50 -3.89 2.68; Ta -4.63 -0.28 2.67; Ta -0.41 -4.59 2.75; N 4.98 -1.49 1.50; N -5.10 1.47 1.62; Ir -5.32 1.59 -0.35; Ir -2.67 -1.51 -4.65; Ir 2.73 -1.52 -4.64; Ir 0.05 3.16 -4.64; Ir -4.10 4.02 -0.35; Ta -1.70 0.44 5.56; Ta 1.22 1.17 5.58; Ta 0.39 -1.73 5.57; Ir -5.38 -0.01 -2.46; Ir 2.76 -4.63 -2.46; N -4.19 4.25 1.62; Ir 1.39 -3.87 -4.66; Ir -1.33 -3.87 -4.68; Ir -4.02 0.83 -4.68; N 4.19 -4.38 1.51; Ir -2.67 3.19 -4.68; Ir 2.75 3.16 -4.67; Ir 4.11 0.81 -4.69; Ta 3.31 -1.00 5.56; Ta -0.87 3.34 5.58; Ta -2.54 -2.46 5.56; N 4.99 -1.48 4.15; N -5.05 1.41 4.20; Ta 5.42 -3.16 2.68; N -0.03 -0.05 6.98; Ir -1.32 -0.72 -6.87; Ir 1.41 -0.74 -6.87; Ir 0.05 1.62 -6.87; Ta 2.06 4.07 5.59; Ta 4.15 1.90 5.60; Ta -4.63 -0.28 5.56; Ta 2.48 -3.90 5.58; Ta -3.79 2.62 5.59; Ir 4.12 -3.88 -4.67; N 4.15 -4.38 4.16; N -4.20 4.31 4.21; Ir 5.48 -1.54 -4.67; Ir 0.04 -3.07 -6.89; Ir -6.75 2.35 -2.50; Ir -2.67 1.63 -6.90; N -2.96 -0.78 6.94; N 2.04 -2.20 6.97; N 2.88 0.69 6.99; N -2.11 2.13 6.97; Ir 2.76 1.61 -6.89; Ir 5.49 -4.67 -2.43; N 0.80 2.85 7.02; N -0.87 -2.95 6.98; Ir -5.40 3.18 -4.71; Ir -6.83 3.86 -0.34; Ir -2.68 -3.07 -6.90; Ir -4.04 -0.73 -6.90; Ir 2.77 -3.10 -6.90; Ir 4.12 -0.75 -6.90; Ir -1.30 3.97 -6.91; Ir 1.41 3.97 -6.90; N 7.09 -3.62 1.50; N -7.07 3.64 1.62; Ta 5.40 -3.18 5.55; Ta -1.70 0.40 8.45; Ta 0.36 -1.77 8.46; Ta 1.20 1.16 8.50; N 4.97 -1.48 6.94; N -5.05 1.41 6.97; Ir -5.40 1.60 -6.88; Ir -4.03 3.98 -6.87; N 7.08 -3.66 4.16; N -7.15 3.60 4.22; Ir 0.03 0.09 -9.10; Ta 3.29 -0.98 8.45; Ir 6.83 -3.88 -4.66; Ta -0.89 3.35 8.48; Ta -2.57 -2.50 8.44; N 4.14 -4.38 6.97; N -4.21 4.31 6.99; Ir 5.49 -3.10 -6.90; Ta -5.88 4.79 5.61; Ir -1.30 -2.24 -9.10; Ir 1.41 -2.28 -9.09; Ir -2.68 0.09 -9.12; Ir 1.42 2.42 -9.10; Ir 2.76 0.02 -9.12; Ir -1.32 2.42 -9.14; Ta -4.64 -0.29 8.41; Ta -3.77 2.61 8.45; Ta 2.45 -3.89 8.45; Ta 2.04 4.04 8.50; N -0.08 -0.15 9.63; Ta 4.17 1.91 8.49; Ir 8.14 -4.69 -2.45; N -2.09 2.03 9.59; N -3.00 -0.84 9.55; N 2.05 -2.13 9.63; N 2.94 0.73 9.61; N 0.72 2.89 9.69; N -0.99 -3.03 9.63; Ir 0.04 -4.63 -9.06; Ir -4.01 -2.29 -9.13; Ir -4.07 2.40 -9.09; Ir 4.12 2.40 -9.09; Ir 4.14 -2.33 -9.12; Ir -6.76 3.99 -6.87; Ta 5.37 -3.17 8.42; Ir -2.64 -4.62 -9.11; Ir 2.79 -4.68 -9.08; N 7.07 -3.68 6.97; Ir 5.46 0.04 -9.12; N -7.14 3.57 7.02; N -4.94 1.36 9.58; N 4.98 -1.43 9.55; N 4.10 -4.26 9.62; N -4.09 4.25 9.67; Ir 1.41 0.87 -11.23; Ta -5.87 4.75 8.50; Ir 0.09 -1.37 -11.37; Ir -1.39 0.99 -11.36; Ir 5.53 -4.67 -9.13; Ir -2.65 -1.43 -11.29; Ir 2.79 -1.66 -11.34; Ir 1.43 -3.85 -11.16; Ir -1.19 -3.72 -11.28; Ir -0.27 3.56 11.41; Ir -4.13 0.87 -11.28; Ir 2.82 3.19 -11.28; Ir 4.05 0.75 -11.37; Ir -2.84 3.25 -11.30; N 6.97 -3.65 9.58; N -7.11 3.57 9.72; Ir 5.50 -1.58 -11.30; Ir 4.22 -4.01 -11.31; Ir -5.49 3.23 -11.31; Ir 6.97 -3.86 -11.31"}, "run_times": ["relaxations with the learned potential PET-MAD, which propose the guest's sites, 4 runs (108 to 184 atoms): 135 to 1,516 s each on 16 vCPUs (AMD EPYC).", "r²SCAN relaxation, 4 runs (108 to 109 atoms): 135 to 1,423 s each on 8 vCPUs (AMD EPYC, Intel Xeon).", "r²SCAN single point, with a search for lower electronic states, in the DFT code, 2 runs (108 to 184 atoms): 302 to 2,408 s each on 16 vCPUs (AMD EPYC).", "r²SCAN single point, with a search for lower electronic states, in the DFT code, 23 runs (108 to 185 atoms): 46 to 419 s each on one H100.", "PBEsol stresses of the perfect crystal, for its lattice, in the DFT code (1 atoms): 5 s on 16 vCPUs (AMD EPYC).", "PBEsol single point, with a search for lower electronic states, in the DFT code, 5 runs (109 to 185 atoms): 27 to 75 s each on one H100.", "PBEsol single point, with a search for lower electronic states, in the DFT code, 3 runs (108 to 184 atoms): 21 to 45 s each on one H200.", "RPBE stresses of the perfect crystal, for its lattice, in the DFT code (1 atoms): 5 s on 16 vCPUs (AMD EPYC).", "RPBE single point, with a search for lower electronic states, in the DFT code, 5 runs (109 to 185 atoms): 26 to 66 s each on one H100.", "RPBE single point, with a search for lower electronic states, in the DFT code, 3 runs (108 to 184 atoms): 22 to 53 s each on one H200.", "r²SCAN relaxation (184 atoms): 491 s on 16 vCPUs (AMD EPYC).", "r²SCAN relaxation, 53 runs (184 to 185 atoms): 18 to 53 s each on one H100.", "r²SCAN relaxation (184 atoms): 28 s on one H200.", "r²SCAN single point, with a search for lower electronic states, in the DFT code (184 atoms): 321 s on one H200."]}